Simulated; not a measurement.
{"material": "amorphous SiO₂/largely crystalline HfO₂ with an oxide layer of 50% Tc and 50% Y, at 3.6×10¹⁴ cations/cm²", "family": "thinner and thicker dipole layers between amorphous silica and largely crystalline hafnia", "design": {"dopant": "Tc", "codopant": "Y", "share": 50, "cations": 4}, "added_cations_1e14_per_cm2": {"Tc": 1.81, "Y": 1.81}, "method": "Learned potentials made this structure. NEP89 quenched the two films, and PET-MAD relaxed them, and then, with every mass set to 25 u, melted the middle of the stack at 5000 K, held it at 3200 K for 4.5 ps, cooled it to 1400 K in 9 ps and then to 100 K, and relaxed it. r²SCAN at 500 eV (PAW, Γ point, dipole correction) then relaxed it for up to 12 steps, towards 0.12 eV/Å. Atoms tagged 0 stayed where the potentials put them, and those tagged 2 moved as one body. The undoped stacks' and crystalline oxides' values were calculated beforehand in the DFT code, with the same PAW files. A threshold shift is the vacuum step of a blank, which is the same stack with a layer of HfO₂, less this stack's. In trials with Tc alone, at eight cations a cell, no chain of bonds joined the silica to the hafnia in 8 of 11 cells. The shift of such a cell is that of two separate faces with the oxide between them, and not of a bonded gate stack. The blank's layer has as many cations as this one. What HSE06 adds to the blank is taken from a blank with eight. No cell was tested for whether bonds still join the silica to the hafnia.", "check_against_measurements": "At this dose the method failed its check. With La, Al and Y, mean shifts from the blank were 0.165 V off, where predicting no shift gives 0.166, though the three came out in the measured order. From the stack with no layer, which wasn't the check's zero, they were 0.05 V off. The measured values were interpolated or scaled from other doses, and the other elements and quantities are unchecked at this one. No measured shift was compared for Tc. Measured with Y alone, in other stacks: −0.14 V for 0.1 nm of its oxide, and −0.22 V for 0.7 nm (Zheng et al., IEEE Transactions on Electron Devices, 2022).", "limits": "There is no silicon channel, gate metal or fixed charge, and the layer was put at the interface by hand. The potentials have no explicit long-range electrostatics. PET-MAD's energies favour large dipoles more than r²SCAN's do, so it probably exaggerates differences between layers. The slab's free faces can set its gap. The melt's height is fixed by an assumed volume for each oxide, which the added thickness mostly repeats.", "note": "This is one small glass. Its step scatters from glass to glass by 0.6 to 1.2 V, depending on the layer, so only the mean of many is a prediction. A state's shares are as the DFT code divides it among the atoms, and another division would give other shares.", "zero_of_the_shifts": "The blank only adds HfO₂ to HfO₂, which should shift nothing, yet its vacuum step lies 0.21 ± 0.05 V from that of the stack with no layer, for an unknown cause. So the zero of these shifts is unsure by about that much, and those from the blank were mostly more negative than the measured ones.", "threshold_shift_of_all_cells_V": {"mean": -0.266, "standard_error": 0.083, "cells": 114, "mean_from_the_stack_with_no_layer": -0.044}, "r2SCAN": {"vacuum_step_hafnia_less_silica_eV": -1.663, "slab_gap_eV": 1.282, "highest_filled_state_shares": {"O": 0.96, "Si": 0.0, "Hf": 0.04, "Y": 0.0, "Tc": 0.0}, "lowest_empty_state_shares": {"O": 0.51, "Si": 0.0, "Hf": 0.02, "Y": 0.0, "Tc": 0.47}, "threshold_shift_V": 0.249, "largest_force_left_eV_per_angstrom": 0.092, "dopants": {"Tc": {"effective_coordination_number": 3.9, "oxygen_bond_angstrom": 1.718, "share_of_its_oxygens_on_Si": 0.0, "share_of_its_oxygens_on_Hf": 0.5}, "Y": {"effective_coordination_number": 4.44, "oxygen_bond_angstrom": 2.176, "share_of_its_oxygens_on_Si": 0.8, "share_of_its_oxygens_on_Hf": 0.4}}, "Si_O_Si_bridges": 41, "oxygens_on_one_Si": 14, "O_O_bonds": 0}, "structure_from_the_learned_potentials": {"cell_angstrom": [10.5, 10.5, 29.0], "elements": "O O O O O Si Si Si Si O Si Si O O O O O O O O Si Si O O Si Si O O O O Si O O Si Si O O Si O O Si Si Si Si O Si O O O O O O Si Si O O O Si O O O O O Si O O O O O Si O O Hf O Hf Hf Hf Hf O O O O O O O O O O O Hf O O O O O O O O O O O O O O Hf Hf Hf O O O O O Hf Hf Hf O O O O O Hf Hf Hf Hf Hf Hf O Hf O Hf Hf O O O O O Hf Hf O O Hf O O O O O O Y O O O O Y O O Tc Tc O", "tags": "01101001111001001110010101100011110000111111101110000111000000000011100122111121112121122122212112121221121221212121121212212222112211112122211211111111111111", "positions_angstrom": [[1.5, 6.109, 8.697], [7.038, 9.672, 12.455], [9.411, 10.218, 13.844], [9.453, 1.032, 5.37], [1.476, 7.148, 12.113], [4.208, 8.184, 6.376], [9.647, 2.476, 6.165], [0.434, 9.826, 13.56], [0.23, 8.079, 11.524], [4.707, 10.045, 11.352], [7.892, 4.784, 9.585], [3.072, 6.487, 8.564], [7.533, 4.379, 8.067], [9.576, 7.085, 16.262], [8.498, 3.562, 5.752], [2.8, 2.696, 7.69], [2.219, 1.51, 9.952], [0.47, 5.703, 14.15], [5.636, 7.52, 11.721], [9.347, 2.106, 7.728], [7.524, 4.675, 6.48], [1.46, 6.981, 13.712], [7.769, 8.031, 7.809], [0.884, 3.706, 12.333], [6.704, 9.218, 7.839], [10.491, 6.637, 8.991], [8.906, 4.604, 13.26], [3.265, 4.152, 5.605], [8.193, 6.123, 6.096], [9.105, 8.671, 5.569], [10.498, 4.154, 13.563], [8.108, 3.371, 10.342], [9.031, 0.81, 9.88], [7.999, 1.786, 10.713], [9.963, 10.041, 5.882], [0.976, 9.902, 5.362], [5.645, 8.907, 6.654], [2.952, 1.328, 8.554], [6.496, 1.255, 10.398], [3.809, 2.649, 12.679], [5.225, 6.173, 10.899], [5.531, 9.013, 12.333], [7.819, 9.937, 13.849], [4.881, 3.796, 12.986], [9.332, 5.622, 9.542], [2.338, 2.895, 6.133], [8.502, 1.633, 12.228], [3.928, 6.558, 9.974], [6.614, 5.635, 10.174], [3.351, 7.867, 7.729], [0.69, 3.065, 6.001], [9.98, 10.101, 7.504], [4.397, 5.188, 6.243], [5.406, 0.134, 9.973], [5.988, 9.265, 9.295], [4.723, 5.055, 11.959], [5.934, 4.643, 6.04], [2.359, 10.478, 5.978], [3.961, 5.355, 7.812], [3.424, 9.337, 5.556], [2.252, 0.192, 7.61], [2.692, 1.472, 5.383], [4.458, 0.77, 8.818], [8.807, 7.499, 6.702], [10.143, 7.243, 7.565], [4.354, 6.725, 5.629], [0.158, 7.925, 9.95], [9.387, 7.659, 12.272], [7.172, 0.728, 14.639], [9.003, 0.622, 8.286], [7.481, 0.161, 7.856], [4.965, 8.883, 13.861], [3.882, 4.988, 23.209], [5.032, 3.238, 23.634], [6.231, 8.483, 19.049], [8.098, 2.738, 13.795], [8.132, 5.163, 19.427], [6.206, 4.842, 16.104], [10.282, 3.247, 23.638], [6.074, 3.16, 19.876], [1.437, 0.545, 13.953], [9.929, 5.682, 18.884], [2.59, 3.245, 23.584], [0.98, 8.39, 17.96], [5.353, 4.989, 21.82], [3.744, 1.623, 19.007], [6.142, 8.777, 17.064], [5.352, 8.49, 21.817], [10.279, 10.246, 23.632], [2.114, 1.666, 15.536], [7.837, 10.245, 23.583], [7.879, 8.494, 21.626], [5.353, 1.492, 21.815], [3.631, 4.302, 19.302], [2.588, 10.242, 23.58], [4.743, 6.295, 16.37], [6.855, 6.21, 14.849], [2.632, 1.497, 21.625], [8.558, 3.236, 19.436], [2.63, 8.496, 21.62], [9.63, 9.803, 16.514], [5.03, 10.241, 23.63], [5.027, 6.739, 23.632], [7.207, 5.172, 17.703], [3.114, 5.184, 15.679], [1.218, 10.247, 22.107], [0.704, 1.385, 19.135], [7.881, 4.993, 21.628], [10.278, 6.743, 23.634], [4.244, 8.47, 19.03], [7.836, 6.747, 23.583], [7.06, 3.086, 15.587], [6.471, 3.241, 22.108], [5.887, 1.507, 16.031], [1.221, 3.247, 22.109], [4.792, 3.418, 17.061], [6.703, 6.722, 19.927], [7.882, 1.496, 21.627], [1.297, 1.453, 17.296], [7.84, 3.244, 23.585], [1.272, 5.075, 19.094], [3.88, 8.49, 23.206], [9.13, 8.494, 23.211], [5.761, 7.866, 15.386], [6.467, 6.741, 22.108], [9.134, 4.993, 23.212], [2.586, 6.746, 23.576], [3.886, 1.491, 23.208], [1.666, 6.775, 20.014], [7.728, 1.44, 19.443], [6.469, 10.242, 22.108], [0.102, 8.496, 21.821], [1.088, 3.212, 19.864], [2.201, 3.514, 15.111], [0.771, 8.378, 14.304], [3.985, 1.109, 15.743], [9.134, 1.496, 23.212], [2.416, 8.528, 19.535], [0.104, 1.5, 21.821], [2.631, 4.991, 21.623], [1.216, 6.745, 22.105], [2.029, 5.295, 17.335], [4.698, 4.344, 14.554], [0.102, 4.995, 21.819], [9.422, 0.645, 18.966], [1.513, 10.268, 19.948], [7.62, 8.578, 14.71], [8.815, 6.727, 14.052], [0.661, 9.623, 11.958], [6.437, 1.405, 17.864], [6.4, 3.269, 12.947], [8.553, 8.322, 18.544], [1.987, 1.921, 11.959], [10.096, 2.911, 14.546], [6.619, 10.215, 19.965], [9.808, 8.38, 17.368], [4.642, 3.024, 18.832], [2.83, 6.695, 14.45]]}, "structure_after_r2SCAN": {"cell_angstrom": [10.5, 10.5, 29.0], "elements": "O O O O O Si Si Si Si O Si Si O O O O O O O O Si Si O O Si Si O O O O Si O O Si Si O O Si O O Si Si Si Si O Si O O O O O O Si Si O O O Si O O O O O Si O O O O O Si O O Hf O Hf Hf Hf Hf O O O O O O O O O O O Hf O O O O O O O O O O O O O O Hf Hf Hf O O O O O Hf Hf Hf O O O O O Hf Hf Hf Hf Hf Hf O Hf O Hf Hf O O O O O Hf Hf O O Hf O O O O O O Y O O O O Y O O Tc Tc O", "tags": "01101001111001001110010101100011110000111111101110000111000000000011100122111121112121122122212112121221121221212121121212212222112211112122211211111111111111", "positions_angstrom": [[1.5, 6.109, 8.697], [6.967, 9.695, 12.518], [9.316, 10.256, 13.898], [9.453, 1.032, 5.37], [1.379, 7.179, 12.168], [4.208, 8.184, 6.376], [9.647, 2.476, 6.165], [0.335, 9.865, 13.585], [0.141, 8.097, 11.544], [4.674, 10.034, 11.349], [7.876, 4.79, 9.586], [3.072, 6.487, 8.564], [7.533, 4.379, 8.067], [9.427, 7.14, 16.319], [8.498, 3.562, 5.752], [2.8, 2.696, 7.69], [2.226, 1.523, 9.961], [0.319, 5.748, 14.182], [5.628, 7.526, 11.74], [9.347, 2.106, 7.728], [7.524, 4.675, 6.48], [1.331, 7.014, 13.764], [7.769, 8.031, 7.809], [0.732, 3.739, 12.383], [6.704, 9.218, 7.839], [10.485, 6.634, 8.992], [8.744, 4.645, 13.294], [3.265, 4.152, 5.605], [8.193, 6.123, 6.096], [9.105, 8.671, 5.569], [10.334, 4.2, 13.597], [8.075, 3.378, 10.353], [9.015, 0.829, 9.889], [7.966, 1.792, 10.72], [9.963, 10.041, 5.882], [0.976, 9.902, 5.362], [5.645, 8.907, 6.654], [2.952, 1.328, 8.554], [6.472, 1.241, 10.413], [3.624, 2.745, 12.77], [5.209, 6.179, 10.917], [5.475, 9.013, 12.353], [7.728, 9.976, 13.913], [4.746, 3.855, 13.059], [9.32, 5.62, 9.548], [2.338, 2.895, 6.133], [8.415, 1.67, 12.261], [3.922, 6.556, 9.98], [6.598, 5.629, 10.2], [3.351, 7.867, 7.729], [0.69, 3.065, 6.001], [9.98, 10.101, 7.504], [4.397, 5.188, 6.243], [5.389, 0.118, 9.973], [5.987, 9.257, 9.297], [4.683, 5.094, 12.003], [5.934, 4.643, 6.04], [2.359, 10.478, 5.978], [3.961, 5.355, 7.812], [3.424, 9.337, 5.556], [2.252, 0.192, 7.61], [2.692, 1.472, 5.383], [4.458, 0.77, 8.818], [8.807, 7.499, 6.702], [10.143, 7.243, 7.565], [4.354, 6.725, 5.629], [0.12, 7.914, 9.971], [9.292, 7.693, 12.29], [7.083, 0.768, 14.697], [9.003, 0.622, 8.286], [7.481, 0.161, 7.856], [4.878, 8.87, 13.875], [3.685, 5.068, 23.311], [4.835, 3.317, 23.736], [6.047, 8.575, 19.136], [7.955, 2.759, 13.832], [7.955, 5.272, 19.538], [6.086, 4.891, 16.176], [10.085, 3.326, 23.74], [5.843, 3.196, 19.981], [1.332, 0.589, 13.982], [9.747, 5.755, 18.939], [2.393, 3.324, 23.686], [0.798, 8.458, 18.04], [5.155, 5.068, 21.922], [3.577, 1.673, 19.076], [5.989, 8.869, 17.14], [5.154, 8.57, 21.919], [10.081, 10.325, 23.735], [2.011, 1.691, 15.585], [7.639, 10.324, 23.685], [7.681, 8.574, 21.728], [5.156, 1.571, 21.917], [3.453, 4.341, 19.398], [2.39, 10.321, 23.682], [4.629, 6.35, 16.443], [6.776, 6.27, 14.973], [2.434, 1.576, 21.727], [8.315, 3.348, 19.624], [2.432, 8.575, 21.723], [9.446, 9.854, 16.594], [4.832, 10.32, 23.732], [4.83, 6.818, 23.734], [7.002, 5.178, 17.837], [2.984, 5.247, 15.784], [1.02, 10.326, 22.209], [0.595, 1.452, 19.19], [7.683, 5.072, 21.73], [10.081, 6.822, 23.736], [4.063, 8.566, 19.127], [7.638, 6.827, 23.685], [6.917, 3.124, 15.646], [6.273, 3.32, 22.21], [5.801, 1.52, 16.109], [1.023, 3.327, 22.211], [4.629, 3.487, 17.144], [6.509, 6.818, 20.022], [7.685, 1.576, 21.729], [1.227, 1.448, 17.361], [7.642, 3.324, 23.687], [1.086, 5.158, 19.19], [3.682, 8.569, 23.308], [8.933, 8.573, 23.313], [5.649, 7.917, 15.458], [6.269, 6.82, 22.211], [8.936, 5.072, 23.314], [2.388, 6.825, 23.678], [3.688, 1.57, 23.311], [1.454, 6.858, 20.113], [7.577, 1.52, 19.552], [6.271, 10.321, 22.21], [-0.096, 8.575, 21.923], [0.909, 3.282, 19.94], [2.081, 3.559, 15.29], [0.653, 8.421, 14.346], [3.894, 1.175, 15.797], [8.936, 1.575, 23.314], [2.236, 8.599, 19.648], [-0.094, 1.579, 21.923], [2.434, 5.07, 21.725], [1.018, 6.824, 22.207], [1.912, 5.384, 17.463], [4.57, 4.43, 14.619], [-0.096, 5.074, 21.921], [9.279, 0.8, 19.005], [1.308, 10.32, 20.048], [7.506, 8.633, 14.793], [8.694, 6.781, 14.076], [0.555, 9.643, 11.987], [6.274, 1.524, 17.97], [6.239, 3.249, 13.027], [8.382, 8.364, 18.615], [1.867, 1.982, 11.937], [9.944, 2.978, 14.606], [6.448, 10.299, 20.054], [9.636, 8.427, 17.437], [4.456, 3.085, 18.898], [2.684, 6.729, 14.531]]}, "run_times": ["melt and quench of 2 cells with the learned potential PET-MAD, 64 runs (158 atoms): 2,080 to 5,128 s each on 4 vCPUs (AMD EPYC, Intel Xeon).", "r²SCAN relaxation, 128 runs (158 atoms): 125 to 677 s each on 16 vCPUs (AMD EPYC, Intel Xeon).", "HSE06 single point, 3 runs (158 atoms): 720 to 1,061 s each on 16 vCPUs (AMD EPYC)."]}